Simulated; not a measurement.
{"formula": "LiCuUTe3", "space_group": "P2_1/m", "property": "electric field gradients and quadrupole couplings", "method": {"name": "r²SCAN+rVV10", "program": "dft", "known_error": "In our tests on 74 crystals, none a known magnet or with a U, 83 quadrupole couplings lay typically 10% from the measured ones, but small ones can be far off, and in four salts with nearly degenerate d orbitals Fe's Mössbauer splittings were mostly 1.6 to 3 times too large."}, "notes": ["The gradients are for atoms at rest. Vzz is the tensor's principal value of largest size. A coupling is the size of eQVzz/h, for the isotope's tabulated quadrupole moment Q (Stone, IAEA, INDC(NDS)-0833, 2021). A site's number counts its element's sites in the structure's order.", "Spin–orbit coupling is left out, which can move the gradients at and beside U and Te. In our tests it moved some heavy elements' by next to nothing, and Bi's in Bi₂Se₃ by over half.", "The gradients are those of the magnetic state, whose order, uneven filling of the orbitals or slight distortion can give a site a gradient or an asymmetry that the structure's symmetry forbids. Where it makes a site's atoms differ, the largest is given. An NQR line leaves out the hyperfine field of that order, which would split it.", "The remaining notes are on the crystal's structure and ground state.", "A partly filled 5f shell has several states in r²SCAN, and a calculation can end in one that is up to 0.1 eV per atom above the lowest, with another gap and another ranking of the magnetic orders. In our tests, r²SCAN's volumes for metals with moments on uranium ran from 4% too small to 7% too large.", "DFT can miss strong correlation in the 5f bands of uranium, so the real states at the Fermi level may be quite different.", "r²SCAN+rVV10 can give a metal moments that are too large, or that the real one lacks, and can choose the wrong order."], "caution": "Some of these results are doubtful; see the notes after them.", "values": {"sites": {"Li": {"Vzz_1e21_V_per_m2": -0.02}, "Cu": {"Vzz_1e21_V_per_m2": 0.75, "asymmetry": 0.44, "Vzz_axis": "at 77° to its shortest bond (to Cu)", "isotope": "63Cu", "quadrupole_coupling_size_MHz": 3.98, "highest_NQR_line_MHz": 2.05}, "U": {"Vzz_1e21_V_per_m2": null}, "Te1": {"Vzz_1e21_V_per_m2": 1.93, "asymmetry": 0.59}, "Te2": {"Vzz_1e21_V_per_m2": -17.2, "asymmetry": 0.72}, "Te3": {"Vzz_1e21_V_per_m2": 15.9, "asymmetry": 0.19}}}, "structure": {"cell": {"a": 8.444, "b": 4.076, "c": 9.262, "beta": 101.08}, "sites": [["Li", "2e", 0.152, 0.25, 0.1566], ["Cu", "2e", 0.5671, 0.25, 0.5725], ["U", "2e", 0.6777, 0.25, 0.2464], ["Te", "2e", 0.0892, 0.25, 0.8406], ["Te", "2e", 0.2527, 0.25, 0.4824], ["Te", "2e", 0.5936, 0.25, 0.8607]], "relaxed_in": "r²SCAN+rVV10", "starting_structure": "a calculated one from the Alexandria database"}, "ground_state": {"method": "r²SCAN+rVV10", "program": "dft", "energy_above_hull_meV_per_atom": 25, "magnetic_order": "antiferromagnetic", "kind_of_order_is_decided_in_this_method": false}, "notes_on_the_results": {"notes": ["In 10²¹ V/m², Vzz comes out as −16.6 (asymmetry 0.77) at U. That isn't given as a value, since the f shell may be partly filled, and this calculation can't be relied on for which of its orbitals are filled.", "At Cu, a coarser mesh of k-points changes the gradient by 14%.", "By Löwdin's projections, Cu's d orbitals hold 9.79 electrons, and dxy + dx²−y² − (dxz + dyz)/2 − dz² is +0.02, with z along the axis of Vzz. These counts move charge from anions to cations, so they compare only between sites with like neighbours, and to about 0.03 electron. A positive imbalance makes Vzz more positive, but uneven p orbitals, which aren't counted, often outweigh it.", "At Li, Te1, Te2 and Te3, a coarser mesh of k-points may change the gradient by up to a quarter, or by 0.04 × 10²¹ V/m² where it is small.", "At Li the asymmetry comes out as 0.09, and 7Li's coupling and highest NQR line as 0.022 and 0.011 MHz. Only Vzz is given as a value, and it shows only that the gradient is near zero, since in a metal so small a one may be mostly the k-mesh's noise.", "The remaining notes are on the crystal's structure and ground state.", "The ground state's moments on uranium are the spins alone, without the orbital moments that spin–orbit coupling brings. The real moments on uranium, and their order, may be quite different, and in many such metals they vanish.", "The magnetic order is undecided, since the lowest states are too close to rank with confidence."]}, "run_times": {"this_property": ["r²SCAN+rVV10 single point with electric field gradients (24 atoms, 288 k-points, spin-polarised): 28 min on 32 vCPUs (Intel Xeon).", "r²SCAN+rVV10 single point with electric field gradients (24 atoms, 144 k-points, spin-polarised): 13 min on 16 vCPUs (Intel Xeon).", "r²SCAN+rVV10 single point (24 atoms, 144 k-points, spin-polarised): 16 min on 32 vCPUs (Intel Xeon).", "Together these used 27 vCPU-hours."]}}